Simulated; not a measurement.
{"formula": "Ba2Pd4InSn3", "space_group": "P-4m2", "property": "Bader charges", "method": {"name": "r²SCAN, with Bader's analysis of the density", "program": "our DFT code", "known_error": "In our tests on over 100 crystals, our DFT code's and VASP's mean charges of an element differed by 0.01 e in the median, and by about 0.3 e at most, in perchlorates, where our DFT code's match a calculation with all the electrons."}, "notes": ["Sites are numbered by element in the order of the structure's list, and are given only where an element's atoms differ by 0.05 e or more.", "A Bader charge is not an oxidation state: in a salt it's usually smaller, and in an alloy it also counts how the atoms share the space.", "Our own script averages the atoms' charges, and gives any maximum of the density on a bond between two like atoms of a non-metal or metalloid to those atoms.", "Electrons between the atoms, as in an electride, count as an atom's unless the density has a maximum there.", "The values leave out spin–orbit coupling."], "structure": {"cell": {"a": 4.768, "c": 10.784}, "sites": [["Ba", "2g", 0, 0.5, 0.2453], ["Pd", "1a", 0, 0, 0], ["Pd", "1b", 0.5, 0.5, 0], ["Pd", "2g", 0, 0.5, 0.6293], ["In", "1c", 0.5, 0.5, 0.5], ["Sn", "1d", 0, 0, 0.5], ["Sn", "2g", 0, 0.5, 0.8829]], "relaxed_in": "r²SCAN", "starting_structure": "a calculated one from the Alexandria database"}, "values": {"mean_charges_e": {"Ba": 1.29, "Pd": -0.83, "In": 0.3, "Sn": 0.15}, "charges_of_unlike_sites_e": {"Pd1": -0.72, "Pd2": -0.73, "Pd3": -0.93, "Sn1": 0.07, "Sn2": 0.19}, "mean_basin_volumes_Å3": {"Ba": 26.3, "Pd": 24.2, "In": 22.5, "Sn": 24.4}}, "ground_state": {"method": "r²SCAN", "program": "our DFT code", "energy_above_hull_meV_per_atom": 1, "magnetic_order": "none"}, "run_times": {"this_property": ["Our DFT code, r²SCAN single point with Bader charges (10 atoms, 384 k-points): 49 s on 4 vCPUs (AMD EPYC)."]}}